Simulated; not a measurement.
{"formula": "SmMnB4", "space_group": "Pbam", "property": "orbital make-up of the electronic states", "method": {"name": "r²SCAN, with Löwdin's projections of the states", "program": "our DFT code", "known_error": "In our tests on 61 crystals, our DFT code and VASP agreed within 0.05 eV on a centre and 1 point on a share nine times in ten, but another choice of orbitals often changes a share by 10 to 60% of itself, and typically moves a centre by 0.1 eV, or by 0.3 for an early metal's d and 0.7 for a metal's p."}, "notes": ["Our DFT code projects the states on free atoms' orbitals, made orthogonal by Löwdin's method, and our own script averages over energy, so counts and shares are approximate.", "A shell's centre is the mean energy of the middle 80% of its filled states, over all its element's atoms, and its marks are the means around their 10% and 90% points. Its count includes its share of the bonds, so a formally empty shell has one too.", "Energies are from the Fermi level, and states are counted down to −12 eV, or −17 for Sm 5d and B 2p. A shell may have gaps between its marks, so its centre is a mean and needn't be a level. Weight in a distant band can pull a mark far out, and the centre too.", "Densities of states are of both spins, and are converged to about 5%, except beside narrow peaks and in dips. Those at the Fermi level are averaged over about 0.1 eV, so beside a steep edge they take in its tail.", "The rest of the states lies in shells that aren't named, such as most elements' outer s, or in no orbital, as between the atoms. Most metals' empty p shells aren't projected on, so their neighbours' counts and shares take in part of that weight.", "The d shell of Sm is wide enough to take in part of the neighbours' states, so its weight in the filled states and at the Fermi level can be too high.", "The remaining notes are on the crystal's structure and ground state.", "Sm is calculated as trivalent, with its 4f electrons held in the core, so their moment and levels are left out. Its PAW file is pslibrary's, regenerated with an added f projector that was set by agreement with VASP.", "r²SCAN can give a metal moments that are too large, or that the real one lacks, and can choose the wrong order."], "caution": "The crystal's structure or ground state is in some doubt; see the notes after the results.", "structure": {"cell": {"a": 6.009, "b": 11.653, "c": 3.481}, "sites": [["Sm", "4g", 0.1259, 0.1511, 0], ["Mn", "4g", 0.132, 0.4143, 0], ["B", "4h", 0.023, 0.6893, 0.5], ["B", "4h", 0.1114, 0.5459, 0.5], ["B", "4h", 0.1395, 0.9672, 0.5], ["B", "4h", 0.218, 0.8159, 0.5]], "relaxed_in": "r²SCAN", "starting_structure": "a calculated one from the Materials Project"}, "values": {"filled_shells": {"Sm 5d": {"electrons_per_atom": 2.2, "centre_eV": -3.95, "lower_mark_eV": -9.4, "upper_mark_eV": -0.9}, "Mn 3d": {"electrons_per_atom": 5.6, "centre_eV": -2.68, "lower_mark_eV": -5.3, "upper_mark_eV": -0.7}, "B 2p": {"electrons_per_atom": 2.5, "centre_eV": -4.26, "lower_mark_eV": -9.0, "upper_mark_eV": -1.7}}, "states_at_the_fermi_level_per_eV_per_atom": 0.26, "mean_states_per_eV_per_atom_in_ranges_from_the_fermi_level": {"−1.5 to 0 eV": 0.27, "−0.3 to 0 eV": 0.27, "0 to 0.3 eV": 0.24, "0 to 1.5 eV": 0.32}, "shares_at_the_fermi_level_percent": {"Mn 3d": 51, "B 2p": 30, "Sm 5d": 14, "the rest": 5}, "states_at_the_fermi_level_per_eV_per_atom_of_its_element": {"Sm 5d": 0.22, "Mn 3d": 0.78, "B 2p": 0.12}}, "ground_state": {"method": "r²SCAN", "program": "our DFT code", "energy_above_hull_meV_per_atom": 0, "magnetic_order_without_4f_moments": "antiferromagnetic"}, "notes_on_the_results": {"notes": ["Within 1.5 eV of the Fermi level the density of states, per eV and atom and averaged over about 0.1 eV, is highest (0.53) at +1.45 eV. Within 1.5 eV of the Fermi level it is lowest (0.19) at +0.35 eV.", "The remaining notes are on the crystal's structure and ground state.", "Learned potentials relaxed some other structures of this formula and put them higher, and DFT didn't calculate them, so one may still be lower."]}, "run_times": {"this_property": ["Our DFT code, r²SCAN single point with density of states (48 atoms, 120 k-points, 684-point k-mesh for the density of states, spin-polarised): 3.2 min on 16 vCPUs (AMD EPYC)."]}}